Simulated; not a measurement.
{"material": "amorphous Ga₆₄Zn₂₄W₁₂ oxide", "family": "amorphous oxide semiconductors", "design": {"base": "Ga", "second": "Zn", "second_percent": 24, "third": "W", "third_percent": 12, "fourth": null, "fourth_percent": 0}, "nominal_atomic_percent": {"Ga": 25.0, "O": 60.94, "W": 4.69, "Zn": 9.38}, "method": "One cell of this glass, which learned potentials quenched from the melt and DFT then relaxed. One cell's values scatter about the glass's. Springs kept the hot anions from pairing. So fast a quench leaves more disorder than a real glass has, and the composition may really crystallise or unmix. VASP then calculated the cells in r²SCAN+rVV10 at one k-point, without spin. A cell counts as relaxed if no force is over 0.15 eV/Å. A learned potential proposes how the ions follow a strain or a field, and directions in which it slides are pinned. That can leave one cell's modulus a fifth too high. The moduli are Voigt's averages, an upper bound. Neighbours are counted within 1.32 times the cation's usual distance to its three nearest anions, and their means are over the cations. The mean bond length averages each kind of bond's median. The formation energy is from the elements' crystals and molecules, whose runs had their own cutoff and k-meshes, with no correction. The electrons' responses are plain r²SCAN's. The spectrum is of independent electrons on a finer mesh, with the empty bands raised by HSE06's shift. Tauc's line is fitted where α is 30,000 to 200,000 per cm, and no gap is given where it ends well below the cells' lowest transitions. The index is at 633 nm, from ε∞ in a finite field, with that spectrum's dispersion.", "check_against_measurements": {"summary": "Against measurements on dense films and bulk glasses of oxides and oxynitrides, this method's mean error, and its root-mean-square error in a change, were: density 1% low and 5% (45 cases); Young's modulus 18% low and 21% (29 cases); index 1% high and 3% (34 cases); dielectric constant κ 3% low and 37% (76 cases); Tauc gap 13% low and 23% (31 cases, and 1 with no value). Over amorphous materials of all sorts, they were 1% high and 2% for 50 bond lengths, and 1% high and 13% for 53 coordination numbers. No formation energy or thermal conductivity was compared.", "properties": {"density": {"bar": "met", "least_change_taken_as_resolved": "12%"}, "Young's modulus": {"bar": "missed, with an error in a change of 21% (23% among films), against a bar of 11% and 64% for predicting no change", "least_change_taken_as_resolved": "26%"}, "refractive index": {"bar": "missed, with an error in a change of 4.1% among films, against a bar of 3.5% and 19% for predicting no change", "least_change_taken_as_resolved": "7%"}, "dielectric constant κ": {"bar": "missed, with an error in a change of 37% (45% among films), against a bar of 15% and 90% for predicting no change", "least_change_taken_as_resolved": "57%"}, "mean bond length": {"bar": "missed, with an error in a change of 2.7% among films, against a bar of 2% and 22% for predicting no change", "least_change_taken_as_resolved": "4%"}, "mean coordination number": {"bar": "missed, with an error in a change of 13% (15% among films), against a bar of 10% and 69% for predicting no change", "least_change_taken_as_resolved": "17%"}}}, "atoms_in_the_cell": {"Ga": 24, "O": 60, "W": 5, "Zn": 9}, "density_g_per_cm3": 5.289, "youngs_modulus_gpa": 77.707, "mean_coordination": 4.342, "mean_bond_length_angstrom": 1.885, "formation_energy_ev_per_atom": -1.974, "static_dielectric_constant": 9.454, "refractive_index": 1.859, "bulk_modulus_gpa": 63.165, "shear_modulus_gpa": 30.003, "electronic_dielectric_constant": 3.344, "hse06_gap_between_levels_at_gamma_ev": 4.065, "failures": [], "structure_from_the_learned_potential": {"cubic_cell_side_angstrom": 10.979, "positions_angstrom": {"Ga": [[3.575, 8.282, 5.762], [4.457, 2.003, 9.788], [9.017, 10.499, 7.444], [0.996, 8.11, 1.014], [1.566, 1.613, 8.781], [0.985, 4.934, 0.755], [6.415, 0.486, 5.48], [7.004, 8.457, 6.17], [2.194, 2.858, 3.263], [5.451, 2.768, 6.73], [9.973, 10.125, 1.819], [2.961, 4.908, 5.641], [2.296, 9.884, 3.174], [4.238, 3.843, 1.656], [7.376, 1.414, 9.102], [0.835, 3.109, 6.53], [2.58, 4.652, 8.822], [4.842, 6.153, 7.273], [10.19, 1.772, 3.869], [6.862, 9.292, 2.916], [2.842, 10.648, 0.083], [3.014, 0.493, 5.952], [10.973, 10.126, 10.066], [0.479, 1.864, 0.862]], "O": [[8.558, 7.679, 6.865], [6.212, 10.054, 1.234], [0.68, 9.338, 2.487], [5.843, 2.349, 8.536], [8.614, 8.912, 2.232], [7.601, 8.646, 4.491], [0.525, 7.711, 7.095], [8.153, 2.284, 10.504], [4.357, 0.176, 10.138], [10.378, 0.39, 0.477], [4.121, 5.715, 8.898], [3.749, 5.721, 3.897], [8.757, 1.265, 7.929], [3.393, 10.515, 1.821], [4.658, 4.378, 6.395], [5.306, 7.92, 6.47], [10.352, 2.433, 5.566], [10.838, 3.508, 0.312], [9.516, 9.627, 8.963], [0.686, 1.922, 2.719], [6.022, 10.827, 3.8], [10.237, 7.549, 4.438], [2.664, 0.417, 4.166], [7.001, 2.24, 5.79], [7.075, 5.01, 10.433], [10.182, 5.327, 6.27], [1.834, 4.566, 7.16], [0.925, 10.866, 8.656], [10.284, 8.752, 0.325], [4.417, 8.528, 10.358], [8.949, 3.009, 3.227], [1.662, 9.3, 10.686], [9.234, 6.426, 9.295], [7.276, 10.269, 6.627], [2.794, 7.599, 1.512], [1.881, 1.289, 10.785], [3.205, 6.609, 6.353], [0.248, 6.466, 1.509], [1.938, 1.602, 6.863], [7.037, 8.199, 10.335], [4.003, 2.573, 3.018], [5.614, 7.81, 2.753], [5.003, 2.899, 0.284], [4.497, 5.708, 1.31], [8.476, 5.722, 2.391], [3.041, 2.83, 9.011], [2.762, 9.723, 6.511], [6.652, 6.088, 7.774], [4.744, 1.108, 6.151], [6.335, 3.873, 2.305], [2.301, 4.029, 1.763], [1.971, 5.576, 10.315], [1.835, 3.686, 4.833], [8.49, 3.912, 8.163], [0.219, 2.834, 8.413], [7.429, 4.918, 4.893], [9.557, 0.139, 3.396], [6.77, 10.689, 9.397], [3.23, 8.404, 3.936], [10.224, 10.08, 6.141]], "W": [[7.84, 5.403, 8.906], [4.057, 6.951, 2.65], [7.78, 4.376, 3.291], [5.897, 9.553, 10.53], [10.134, 7.055, 6.183]], "Zn": [[9.783, 2.95, 9.654], [0.892, 9.674, 7.137], [6.885, 3.326, 0.448], [8.741, 2.696, 6.558], [3.676, 6.707, 10.517], [4.481, 0.71, 2.97], [9.369, 9.512, 4.516], [9.648, 7.209, 2.504], [8.931, 8.171, 10.069]]}}, "structure_relaxed_by_dft": {"cubic_cell_side_angstrom": 10.914, "positions_angstrom": {"Ga": [[3.57, 8.258, 5.676], [4.445, 2.047, 9.732], [8.998, 10.487, 7.387], [0.989, 8.035, 0.999], [1.555, 1.639, 8.748], [1.02, 4.854, 0.844], [6.405, 0.49, 5.416], [7.007, 8.372, 6.137], [2.251, 2.493, 3.344], [5.43, 2.776, 6.652], [9.893, 10.054, 1.791], [2.942, 4.876, 5.556], [2.279, 9.92, 3.14], [4.196, 3.757, 1.705], [7.351, 1.471, 9.048], [0.826, 3.125, 6.477], [2.503, 4.687, 8.78], [4.782, 6.156, 7.222], [10.096, 1.706, 3.861], [6.857, 9.193, 2.884], [2.83, 10.545, 0.004], [2.989, 0.537, 5.908], [10.894, 10.052, 9.979], [0.46, 1.846, 0.845]], "O": [[8.546, 7.558, 6.836], [6.125, 10.1, 1.228], [0.678, 9.303, 2.456], [5.817, 2.4, 8.472], [8.54, 8.802, 2.137], [7.6, 8.495, 4.447], [0.545, 7.61, 7.099], [8.12, 2.284, 10.493], [4.342, 0.197, 10.007], [10.283, 0.376, 0.438], [4.047, 5.75, 8.85], [3.711, 5.712, 3.878], [8.726, 1.318, 7.867], [3.347, 10.548, 1.772], [4.646, 4.39, 6.334], [5.279, 7.908, 6.414], [10.293, 2.374, 5.547], [10.75, 3.5, 0.336], [9.435, 9.552, 8.889], [0.618, 1.843, 2.687], [6.047, 10.723, 3.746], [10.231, 7.449, 4.434], [2.407, 0.551, 4.165], [6.983, 2.255, 5.701], [6.944, 4.978, 10.443], [10.155, 5.172, 6.24], [1.817, 4.594, 7.091], [0.889, 10.825, 8.569], [10.227, 8.665, 0.311], [4.334, 8.567, 10.264], [8.831, 2.945, 3.253], [1.645, 9.2, 10.559], [9.166, 6.37, 9.335], [7.279, 10.202, 6.55], [2.806, 7.588, 1.445], [1.86, 1.257, 10.697], [3.155, 6.602, 6.275], [0.298, 6.4, 1.601], [1.989, 1.663, 6.874], [6.935, 8.164, 10.297], [4.089, 2.429, 3.038], [5.627, 7.728, 2.668], [5.023, 2.726, 0.399], [4.417, 5.627, 1.292], [8.445, 5.655, 2.424], [3.011, 2.898, 9.034], [2.74, 9.693, 6.419], [6.574, 6.147, 7.803], [4.737, 1.097, 6.094], [6.249, 3.899, 2.381], [2.292, 3.824, 1.797], [1.9, 5.584, 10.3], [1.87, 3.575, 4.784], [8.376, 3.92, 8.151], [0.226, 2.885, 8.376], [7.42, 4.929, 4.976], [9.41, 0.088, 3.374], [6.767, 10.662, 9.325], [3.253, 8.428, 3.846], [10.207, 10.039, 6.09]], "W": [[7.733, 5.401, 8.931], [4.044, 6.905, 2.597], [7.715, 4.353, 3.363], [5.835, 9.566, 10.444], [10.117, 6.916, 6.167]], "Zn": [[9.723, 2.991, 9.608], [0.905, 9.581, 7.095], [6.878, 3.301, 0.554], [8.693, 2.791, 6.508], [3.566, 6.764, 10.429], [4.765, 0.684, 2.583], [9.341, 9.415, 4.514], [9.612, 7.144, 2.494], [8.824, 8.141, 10.037]]}}, "run_times": ["melt and quench on the learned potential PET-MAD-S 1.6 (with VASP's single points, to correct its pressure), 6 runs (98 to 103 atoms): 2,036 to 3,892 s each on 16 vCPUs (AMD EPYC, Intel Xeon).", "r²SCAN+rVV10 relaxation in VASP, 6 runs (98 to 103 atoms): 1,090 to 12,716 s each on 16 vCPUs (AMD EPYC, Intel Xeon).", "r²SCAN response to a field in VASP, 4 runs (98 to 103 atoms): 1,834 to 3,022 s each on 16 vCPUs (AMD EPYC, Intel Xeon).", "r²SCAN+rVV10 force constants in VASP, 4 runs (98 to 103 atoms): 1,467 to 1,907 s each on 16 vCPUs (AMD EPYC).", "r²SCAN+rVV10 elastic constants in VASP, 6 runs (98 to 103 atoms): 1,616 to 3,596 s each on 16 vCPUs (AMD EPYC, Intel Xeon).", "HSE06 levels in VASP, 4 runs (98 to 103 atoms): 235 to 629 s each on 16 vCPUs (AMD EPYC, Intel Xeon).", "r²SCAN optical spectrum in VASP, 4 runs (98 to 103 atoms): 1,834 to 2,684 s each on 16 vCPUs (AMD EPYC)."]}